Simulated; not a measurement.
{"formula": "TmAgSe2", "space_group": "P2_12_12_1", "property": "point defect", "of": {"defect": "Sr on Ag's site"}, "method": {"name": "HSE06 supercell at one k-point, with the atoms held where r²SCAN left them after a search in PBEsol, and corrected for its size", "program": "VASP 6.6.1, with our DFT code for the band gap and the permittivities, and pydefect 0.10.1 for the correction"}, "notes": ["Charges from +1 to −1 were calculated, in a supercell of 64 atoms whose images lie 10.8 Å apart. There, at one mean-value k-point, away from Γ, VASP relaxed eleven defect structures with PBEsol, and then, with r²SCAN, the best at each charge that the defect held. A relaxation stops, often at its first step in the second functional, once it is predicted to gain under 4 meV more in the first or 8 meV in the second, and that gain is counted. One that runs out of steps may have up to 50 meV left. The size correction (after Kumagai and Oba) uses a static permittivity of 14.7 to 17.6 by axis.", "Only the nearest neighbours are listed, so longer bonds may be left out.", "A shallow level's depth isn't the hybrid's own, since the model takes its mass and permittivity from the study in r²SCAN.", "The remaining notes are on the crystal's structure and ground state.", "Tm is calculated as trivalent, with its 4f electrons held in the core, so their moment and levels are left out. Its PAW file is pslibrary's, regenerated with an added f projector that was set by agreement with VASP.", "Tm's empty 4f level may really lie below the conduction band, and narrow the gap.", "r²SCAN puts Cu's and Ag's filled d levels too high, so such a compound's gap is typically 0.6 to 1.1 eV too narrow, and can close."], "caution": "Some of these results are doubtful; see the notes after them.", "structure": {"cell": {"a": 4.169, "b": 6.803, "c": 13.614}, "sites": [["Ag", "4a", 0.0122, 0.208, 0.3761], ["Tm", "4a", 0.2275, 0.7098, 0.3715], ["Se", "4a", 0.2271, 0.585, 0.7258], ["Se", "4a", 0.2324, 0.9846, 0.5276]], "relaxed_in": "r²SCAN", "starting_structure": "a calculated one from the Materials Project"}, "values": {"host_band_gap_eV": 2.05, "stable_charges": [1, 0], "transition_levels": [{"charges": "+1/0", "above_valence_band_eV": 2.01, "below_conduction_band_eV": 0.04, "kind": "shallow donor"}]}, "ground_state": {"method": "r²SCAN", "program": "our DFT code", "energy_above_hull_meV_per_atom": 5, "magnetic_order_without_4f_moments": "none"}, "notes_on_the_results": {"notes": ["VASP then ran HSE06 on two of the defect's structures and on the perfect cell, with the atoms held. Those are the states that were stable in r²SCAN or might become so, and the hybrid hasn't tested any other charge. The valence-band top is the perfect cell's highest level, moved by r²SCAN's step from its k-point to the true top, and the gap of 2.1 eV is HSE06's by our DFT code. The 4f electrons of Tm are held in the core, so any band edge, level or trapping that they would bring is left out.", "As the Fermi level rises through the gap, the defect's charge goes from +1 to 0. (+1/0) is shallow: no deeper state of its electron was found, and a hydrogen-like model with a calculated band mass of 0.81 free-electron masses binds it by roughly 0.041 eV. No negative state was found to be stable in the gap.", "Counting from the valence-band top, the study from r²SCAN's energies, in the same gap, has (+1/0) shallow, about 0.041 eV from the conduction-band bottom by a hydrogen-like model.", "At a charge of +1, it has 6 Se at 2.82 to 3.41 Å, where Ag had 4 Se at 2.70 to 2.73 Å, and lies 0.8 Å off the site.", "At a charge of −1 the extra electrons spread widely from each of the search's usual starting structures that settled in PBEsol, whose conduction band lies too low. So four distorted starting structures were relaxed again at a k-point where that band lies 0.09 eV higher. None gave a settled structure with those electrons localised in the gap. A DX centre isn't ruled out.", "The remaining notes are on the crystal's structure and ground state.", "The crystal lies 5 meV per atom above another structure of this formula, one built by analogy with a form of TmAgTe₂, in space group P-42_1m."], "on_the_method": {"known_error": "Twenty donors' levels were 0.13 eV from measured ones on average, but the eight deeper than 0.1 eV were 0.3 off and the worst 1.2."}}, "run_times": {"this_property": ["Our DFT code, r²SCAN single point (16 atoms, 24 k-points): 23 s on 4 vCPUs (AMD EPYC).", "Our DFT code, HSE06 single point with band energies (16 atoms, 24 k-points, bands at 2 k-points): 3.6 min on 16 vCPUs (AMD EPYC).", "Our DFT code, r²SCAN single point with band energies (16 atoms, 64 k-points, bands at 4 k-points): 29 s on 4 vCPUs (AMD EPYC).", "Our DFT code, r²SCAN DFPT Γ-point phonons, permittivity and Born charges with their ground state (16 atoms, 48 k-points, 960-point k-mesh for the field's response in a reduced basis): 4.7 min on one H100 GPU.", "pydefect, finite-size charge corrections, 10 runs: 2 to 3 s each on 4 vCPUs, summing to 22 s.", "Its runs, timed or not, include those on the perfect crystal, and the semilocal search for the defect's structures."]}}